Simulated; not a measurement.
{"formula": "Ba2La3Se6", "space_group": "C2/m", "property": "optical response and colour of a metal", "method": {"name": "r²SCAN+rVV10", "program": "dft", "known_error": "In our tests on 21 metals, its reflectance near 633 nm missed the measured one by 4 percentage points in the median, but by 19 to 28 in copper, TiN and AuAl₂, and in an earlier test by 38 in VN."}, "notes": ["The spectrum is that of independent particles, without local fields or spin–orbit coupling. The free electrons' damping isn't calculated, but taken as 0.1 eV. The transitions between bands are smeared by 0.1 eV, and their lifetimes, which would smooth peaks and dips, are left out.", "A reflectance is a flat surface's at normal incidence, and the colour is that of its mirror reflection in daylight. They and ε are means over polarisations. The film is free-standing and has that mean ε, and the sunlight is AM1.5G. The sphere is far smaller than the wavelength, and a value for a range is a mean over photon energy.", "r²SCAN+rVV10 misplaces the f levels of La, so the transitions from or to them are unreliable.", "The lowest plasmon is taken as the first energy at which ε₁ rises through zero with an ε₂ under 2, or under 5 if that zero is sharp. The strongest peak of energy loss can lie far higher."], "values": {"unscreened_plasma_energy_of_free_electrons_eV": 2.22, "least_unscreened_plasma_energy_over_polarisations_eV": 2.15, "polarisation_of_plasmon_and_onset": "none, as they are those of the mean ε", "lowest_plasmon_eV": 0.94, "interband_onset_eV": null, "width_of_clear_window_above_plasmon_eV": 0.77, "reflectance_percent": {"450 nm": 21, "550 nm": 15, "633 nm": 13, "650 nm": 13}, "permittivity_at_633_nm": {"ε1": 4.3, "ε2": 0.79}, "interband_ε2": {"0.5 eV": 0.49, "0.75 eV": 0.13, "1 eV": 0.3, "1.25 eV": 0.45, "1.5 eV": 0.44, "2 eV": 0.61, "3 eV": 1.8, "5 eV": 5.2}, "colour_CIELAB": {"L*": 46, "a*": 0, "b*": -11, "C*": 11}, "sunlight_absorbed_by_an_opaque_piece_percent": 79, "daylight_through_a_10_nm_film_percent": 91, "width_of_hyperbolic_range_eV": 0.0, "absorption_of_a_small_sphere_in_water_um2_per_um3": {"400 to 700 nm": 1.8, "700 to 1350 nm": 2.8}, "mean_interband_ε2_from_800_to_2500_nm": 0.33}, "structure": {"cell": {"a": 7.594, "b": 13.129, "c": 7.919, "beta": 108.43}, "sites": [["Ba", "4g", 0, 0.1677, 0], ["La", "2c", 0, 0, 0.5], ["La", "4h", 0, 0.3361, 0.5], ["Se", "4i", 0.2551, 0, 0.2735], ["Se", "8j", 0.2387, 0.1683, 0.7223]], "relaxed_in": "r²SCAN+rVV10", "starting_structure": "a calculated one from the Alexandria database"}, "ground_state": {"method": "r²SCAN+rVV10", "program": "dft", "energy_above_hull_meV_per_atom": 62, "magnetic_order": "none"}, "notes_on_the_results": {"notes": ["The free electrons' plasma energy is 2.22 eV (2.4 at 46° from a, 2.2 along b and 2.1 at 28° from c). With the transitions between bands, the lowest plasmon lies at 0.94 eV, where the mean ε₁ rises through zero and ε₂, with the free electrons' part, is 0.80.", "Up to 8 eV, the mean ε₂ of the transitions between bands has local peaks of 1.2 at 1.8 eV and 8.6 at 6.5 eV. It is already over 1 at 0.3 eV, the lowest energy that is looked at, so no onset is given. But it falls under 1 higher up. Counting only energies below 5 eV, it stays there longest from 0.40 eV, and that stretch ends at 1.71 eV. It stays under 1 from the plasmon up to 1.71 eV, which is a clear window of 0.77 eV.", "Between 0.5 and 5 eV, a small sphere of it in water absorbs with its most prominent peak at 0.76 eV, where its cross-section for each volume is 61 μm² per μm³ and ε is −3.4 + 1.3i for the polarisation that absorbs most. The sphere's plasmon needs ε₁ near −3.5 and a small ε₂.", "From 6.63 eV to 6.85 eV, ε₁ is negative for one polarisation and positive for another, and that is the widest of several such stretches. But to count as hyperbolic it has to be larger in size than ε₂ in both, and no such range is 0.05 eV wide. Within that stretch it comes nearest at 6.75 eV, where ε is −0.96 + 8.0i along b and 0.97 + 8.4i nearly perpendicular to the ab plane."]}, "run_times": {"this_property": ["r²SCAN+rVV10 single point with independent-particle optics (11 atoms, 180 k-points, 222 bands, k·p interpolation between the k-points): 86 s on 16 vCPUs (AMD EPYC)."]}}